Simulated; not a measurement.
{"formula": "Ac(OH)S", "space_group": "P3m1", "property": "band gap", "method": {"name": "HSE06, without phonons or spin–orbit coupling, but for the values that name the coupling", "program": "dft", "known_error": "In our tests on 150 semiconductors to which it gave 1 to 4 eV, HSE06 missed the measured gap by 0.3 eV on average, and was up to about 1 eV too narrow in ionic ones."}, "notes": ["The change that spin–orbit coupling makes to the gap is from HSE06 made self-consistent with it.", "In our tests on 16 gaps under 4 eV, HSE06 with the coupling was 0.2 eV narrower than measured on average, and it can be 1 eV narrower in an ionic crystal."], "structure": {"cell": {"a": 4.331, "c": 4.327}, "sites": [["Ac", "1a", 0, 0, 0], ["O", "1b", "1/3", "2/3", 0.0776], ["H", "1b", "1/3", "2/3", 0.3026], ["S", "1c", "2/3", "1/3", 0.5424]], "relaxed_in": "r²SCAN", "starting_structure": "a calculated one from the Alexandria database"}, "values": {"band_gap_eV": 2.99, "gap_type": "direct", "valence_top_at": "Γ", "conduction_bottom_at": "Γ", "least_direct_gap_eV": 2.99, "band_gap_with_spin_orbit_eV": 2.88, "least_direct_gap_with_spin_orbit_eV": 2.88}, "ground_state": {"method": "r²SCAN", "program": "dft", "energy_above_hull_meV_per_atom": 0, "band_gap_eV": 2.5, "band_gap_with_spin_orbit_eV": 2.4, "magnetic_order": "none"}, "run_times": {"this_property": ["HSE06 single point with band energies (4 atoms, 144 k-points, bands at 1 k-point): 14 s on 16 vCPUs (Intel Xeon).", "HSE06 single point (4 atoms, 4×4×4 k-mesh): 6 s on 16 vCPUs (Intel Xeon).", "HSE06+SOC single point (4 atoms, 4×4×4 k-mesh): 40 s on 16 vCPUs (AMD EPYC).", "Together these used 16 vCPU-minutes."]}}